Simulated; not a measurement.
{"formula": "YAl", "space_group": "Pm-3m", "property": "plasma frequency and Fermi velocity", "method": {"name": "r²SCAN", "program": "The DFT code and BoltzTraP2 26.3.1", "known_error": "In our tests on 28 metals, its plasma frequencies missed the measured ones by 13% in the median and were mostly too high, most of all in the magnets Fe and FeSn, at 1.7 and 2.6 times the measured."}, "notes": ["BoltzTraP2 interpolated the bands from 168 irreducible k-points. The sums over the Fermi surface are at 300 K, without spin–orbit coupling. The plasma frequency is Drude's, unscreened. All electrons are taken to have one mean free path λ, which isn't calculated. Correlations that make electrons heavier are left out.", "The remaining notes are on the crystal's structure and ground state.", "A real form can lie above another if it is made at high pressure or temperature. DFT can also misrank two forms, as r²SCAN puts rutile above anatase, and hcp Co above bcc."], "values": {"plasma_frequency_eV": 3.78, "rms_fermi_velocity_1e5_m_per_s": 6.29, "resistivity_times_mean_free_path_1e-16_ohm_m2": 22.9}, "structure": {"cell": {"a": 3.602}, "sites": [["Y", "1a", 0, 0, 0], ["Al", "1b", 0.5, 0.5, 0.5]], "relaxed_in": "r²SCAN", "starting_structure": "a calculated one from the Open Quantum Materials Database"}, "ground_state": {"method": "r²SCAN", "program": "dft", "energy_above_hull_meV_per_atom": 41, "magnetic_order": "none"}, "notes_on_the_results": {"notes": ["On their own k-mesh, these sums have 0.32 states per eV and atom at the Fermi level.", "The remaining notes are on the crystal's structure and ground state.", "The crystal's relaxation began in space group Cmcm with 8 atoms in the primitive cell, and ended within 0.03 Å of the higher symmetry of space group Pm-3m.", "The crystal lies 41 meV per atom above another structure of this formula, one built by analogy with a form of TbAl, in space group Pbcm."]}, "run_times": {"this_property": ["r²SCAN single point with band energies, 3 runs (2 atoms, 11×11×11 k-mesh): from 5 s (bands at 70 k-points) to 8 s (bands at 320 k-points) on 4 vCPUs (Intel Xeon), summing to 18 s.", "BoltzTraP2, band interpolation and Boltzmann transport, 2 runs (2 atoms, 2 bands): 9 s (168 irreducible k-points) and 10 s (70 irreducible k-points) on 4 vCPUs (AMD EPYC).", "Together these used 2.5 vCPU-minutes."]}}